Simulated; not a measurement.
{"material": "amorphous Si₁O₁.₂₂N₀.₅₂ on 4H-SiC", "family": "amorphous insulators on GaN and silicon carbide", "design": {"channel": "4H-SiC", "host": "Si", "guest": "Si", "share": 0.4, "nitrogen": 0.3}, "what": "one periodic stack of amorphous Si₁O₁.₂₂N₀.₅₂ and 4H-SiC(0001), with two interfaces", "formula": "C120H24N24O58Si161", "method": "Quenched from the melt with the learned potential PET-MAD, and partly relaxed in r²SCAN with the channel's inner planes held. The barriers use this stack's line-up, HSE06 edges for the channel, and dielectric-dependent PBE0 edges for the vibrating glass. The channel is two mirrored halves, whose backs are capped with hydrogen and face each other across a gap.", "check_against_measurements": {"summary": "Barriers for holes were compared with 18 photoemission values from three groups, mostly of simple oxides on GaN. A change of insulator within one group's values was 0.63 eV off, against 1.03 eV for predicting no change, but among the metal oxides alone it was hardly better than predicting no change. Barriers for electrons failed the same check (1.6 eV off, no better than no change), and oxynitrides, the interface's own dipole and the other properties are unchecked.", "properties": {"barrier for holes": {"bar": "missed, with an error in a change of 0.63 eV, where 0.5 was allowed and predicting no change gives 1.03", "least_change_taken_as_resolved": "0.65 eV"}}, "failed": {"barrier for electrons": "an error in a change of 1.63 eV, against a bar of 0.50 and 1.60 for predicting no change"}}, "known_limit": "Against 12 measured cases on GaN and SiC, ten of this method's conduction edges were within about 0.8 eV, as often high as low. MgO's was about 3 eV too low, and that of an oxide of Al and Ti 1.5 eV too high. So a change in the barrier for electrons between insulators was no better than predicting none.", "caveats": ["By our own rule, a cell is partly crystallised if its cations' strongest Bragg peak is over half a perfect crystal's. Glassy ones have 0.15 to 0.4 of it, and some lie between.", "The hybrid's gaps of these glasses can miss those of real films by about 2 eV either way. Silica's is 9.9 eV against a measured 8.9 (Afanas'ev and Stesmans, 2000), and MgO's barriers on GaN are 2.3 eV for holes and 0.1 for electrons, against a measured 1.2 and 2.8 (Supardan and colleagues, 2019)."], "against_photoemission": "This very pair wasn't compared. In the check's SiO₂ on 4H-SiC, the insulator's conduction edge over the channel's valence edge is 0.13 eV above one group's measured value, and the barrier for holes is 0.88 eV above one group's measured value. Nitrogen moves the valence edge, and this design may miss by another amount.", "quench_ps": 13.8, "partly_crystallised": false, "strongest_bragg_peak_of_the_cations": 0.25, "barriers_ev": {"electrons": 2.275, "holes": 1.164}, "r2scan_gap_at_one_k_point_ev": 2.557, "largest_force_left_ev_angstrom": 0.083, "structure_from_learned_potential": {"lattice_angstrom": [[9.228, 5.328, 0.0], [-9.228, 5.328, 0.0], [0.0, 0.0, 45.594]], "sites_fractional": [["Si", 0.0097, 0.5071, 0.6028], ["Si", 0.173, 0.8382, 0.6003], ["Si", 0.0058, 0.008, 0.6014], ["Si", 0.1741, 0.3347, 0.5997], ["Si", 0.3406, 0.6687, 0.6004], ["Si", 0.3349, 0.1673, 0.6007], ["Si", 0.5085, 0.504, 0.6015], ["Si", 0.668, 0.8354, 0.6001], ["Si", 0.5007, 0.0045, 0.5994], ["Si", 0.6734, 0.3395, 0.604], ["Si", 0.8387, 0.6717, 0.5985], ["Si", 0.8326, 0.1739, 0.6037], ["C", 0.1727, 0.6703, 0.5878], ["C", 0.3356, 0.0036, 0.5856], ["C", 0.1706, 0.1685, 0.5857], ["C", 0.3399, 0.5022, 0.587], ["C", 0.5028, 0.8379, 0.5866], ["C", 0.5054, 0.3358, 0.589], ["C", 0.6707, 0.6703, 0.5858], ["C", 0.8358, 0.006, 0.5894], ["C", 0.6692, 0.1726, 0.5882], ["C", 0.8396, 0.5022, 0.5879], ["C", 0.0054, 0.8397, 0.5877], ["C", 0.0038, 0.3366, 0.5891], ["Si", 0.1675, 0.6669, 0.546], ["Si", 0.3335, 0.0007, 0.5451], ["Si", 0.1674, 0.1666, 0.5452], ["Si", 0.3348, 0.5002, 0.5457], ["Si", 0.5001, 0.8339, 0.5455], ["Si", 0.5012, 0.3338, 0.5465], ["Si", 0.6667, 0.6669, 0.5452], ["Si", 0.8338, 0.0016, 0.5465], ["Si", 0.6673, 0.1684, 0.5462], ["Si", 0.8341, 0.4994, 0.5462], ["Si", 0.0012, 0.835, 0.5458], ["Si", 0.0, 0.3337, 0.5466], ["C", 0.1667, 0.5, 0.5321], ["C", 0.3333, 0.8333, 0.5321], ["C", 0.1667, 1.0, 0.5321], ["C", 0.3333, 0.3333, 0.5321], ["C", 0.5, 0.6667, 0.5321], ["C", 0.5, 0.1667, 0.5321], ["C", 0.6667, 0.5, 0.5321], ["C", 0.8333, 0.8333, 0.5321], ["C", 0.6667, 1.0, 0.5321], ["C", 0.8333, 0.3333, 0.5321], ["C", 0.0, 0.6667, 0.5321], ["C", 0.0, 0.1667, 0.5321], ["Si", 0.1667, 0.5, 0.4906], ["Si", 0.3333, 0.8333, 0.4906], ["Si", 0.1667, 1.0, 0.4906], ["Si", 0.3333, 0.3333, 0.4906], ["Si", 0.5, 0.6667, 0.4906], ["Si", 0.5, 0.1667, 0.4906], ["Si", 0.6667, 0.5, 0.4906], ["Si", 0.8333, 0.8333, 0.4906], ["Si", 0.6667, 1.0, 0.4906], ["Si", 0.8333, 0.3333, 0.4906], ["Si", 0.0, 0.6667, 0.4906], ["Si", 0.0, 0.1667, 0.4906], ["C", 0.1667, 0.6667, 0.4768], ["C", 0.3333, 0.0, 0.4768], ["C", 0.1667, 0.1667, 0.4768], ["C", 0.3333, 0.5, 0.4768], ["C", 0.5, 0.8333, 0.4768], ["C", 0.5, 0.3333, 0.4768], ["C", 0.6667, 0.6667, 0.4768], ["C", 0.8333, 0.0, 0.4768], ["C", 0.6667, 0.1667, 0.4768], ["C", 0.8333, 0.5, 0.4768], ["C", 0.0, 0.8333, 0.4768], ["C", 0.0, 0.3333, 0.4768], ["Si", 0.1667, 0.6667, 0.4354], ["Si", 0.3333, 0.0, 0.4354], ["Si", 0.1667, 0.1667, 0.4354], ["Si", 0.3333, 0.5, 0.4354], ["Si", 0.5, 0.8333, 0.4354], ["Si", 0.5, 0.3333, 0.4354], ["Si", 0.6667, 0.6667, 0.4354], ["Si", 0.8333, 0.0, 0.4354], ["Si", 0.6667, 0.1667, 0.4354], ["Si", 0.8333, 0.5, 0.4354], ["Si", 0.0, 0.8333, 0.4354], ["Si", 0.0, 0.3333, 0.4354], ["C", 1.0, 0.5, 0.4217], ["C", 0.1667, 0.8333, 0.4217], ["C", 0.0, 0.0, 0.4217], ["C", 0.1667, 0.3333, 0.4217], ["C", 0.3333, 0.6667, 0.4217], ["C", 0.3333, 0.1667, 0.4217], ["C", 0.5, 0.5, 0.4217], ["C", 0.6667, 0.8333, 0.4217], ["C", 0.5, 1.0, 0.4217], ["C", 0.6667, 0.3333, 0.4217], ["C", 0.8333, 0.6667, 0.4217], ["C", 0.8333, 0.1667, 0.4217], ["Si", 1.0, 0.5, 0.3802], ["Si", 0.1667, 0.8333, 0.3802], ["Si", 0.0, 0.0, 0.3802], ["Si", 0.1667, 0.3333, 0.3802], ["Si", 0.3333, 0.6667, 0.3802], ["Si", 0.3333, 0.1667, 0.3802], ["Si", 0.5, 0.5, 0.3802], ["Si", 0.6667, 0.8333, 0.3802], ["Si", 0.5, 1.0, 0.3802], ["Si", 0.6667, 0.3333, 0.3802], ["Si", 0.8333, 0.6667, 0.3802], ["Si", 0.8333, 0.1667, 0.3802], ["C", 0.1667, 0.6667, 0.3663], ["C", 0.3333, 0.0, 0.3663], ["C", 0.1667, 0.1667, 0.3663], ["C", 0.3333, 0.5, 0.3663], ["C", 0.5, 0.8333, 0.3663], ["C", 0.5, 0.3333, 0.3663], ["C", 0.6667, 0.6667, 0.3663], ["C", 0.8333, 0.0, 0.3663], ["C", 0.6667, 0.1667, 0.3663], ["C", 0.8333, 0.5, 0.3663], ["C", 0.0, 0.8333, 0.3663], ["C", 0.0, 0.3333, 0.3663], ["H", 0.1667, 0.6667, 0.3429], ["H", 0.3333, 0.0, 0.3429], ["H", 0.1667, 0.1667, 0.3429], ["H", 0.3333, 0.5, 0.3429], ["H", 0.5, 0.8333, 0.3429], ["H", 0.5, 0.3333, 0.3429], ["H", 0.6667, 0.6667, 0.3429], ["H", 0.8333, 0.0, 0.3429], ["H", 0.6667, 0.1667, 0.3429], ["H", 0.8333, 0.5, 0.3429], ["H", 0.0, 0.8333, 0.3429], ["H", 0.0, 0.3333, 0.3429], ["Si", 0.9928, 0.5002, 0.9999], ["Si", 0.1645, 0.8379, 0.0013], ["Si", 0.9945, 0.9995, 0.9998], ["Si", 0.1676, 0.3478, 0.9979], ["Si", 0.3309, 0.6673, 0.0009], ["Si", 0.3349, 0.1699, 0.0011], ["Si", 0.5031, 0.5038, 0.9991], ["Si", 0.6588, 0.8349, 0.0006], ["Si", 0.491, 0.9988, 0.999], ["Si", 0.667, 0.3371, 0.9998], ["Si", 0.8297, 0.6646, 0.0014], ["Si", 0.8372, 0.1656, 0.9976], ["C", 0.1634, 0.6667, 0.0127], ["C", 0.3313, 0.0022, 0.0152], ["C", 0.1644, 0.1733, 0.0111], ["C", 0.3337, 0.5037, 0.0136], ["C", 0.4933, 0.8345, 0.0144], ["C", 0.5005, 0.3355, 0.014], ["C", 0.6661, 0.6714, 0.0138], ["C", 0.8296, 0.0003, 0.0136], ["C", 0.666, 0.1654, 0.0107], ["C", 0.8305, 0.5, 0.0154], ["C", 0.9968, 0.835, 0.0146], ["C", 0.9975, 0.3351, 0.0127], ["Si", 0.1661, 0.6665, 0.0551], ["Si", 0.3335, 0.0004, 0.0558], ["Si", 0.1662, 0.1684, 0.0543], ["Si", 0.3333, 0.5004, 0.0551], ["Si", 0.4985, 0.8334, 0.0556], ["Si", 0.5005, 0.334, 0.0552], ["Si", 0.6667, 0.6676, 0.0552], ["Si", 0.8327, 1.0, 0.0551], ["Si", 0.6667, 0.1662, 0.0541], ["Si", 0.8328, 0.4998, 0.0559], ["Si", 0.9993, 0.8338, 0.0556], ["Si", 0.9993, 0.3332, 0.0547], ["C", 0.1667, 0.5, 0.0689], ["C", 0.3333, 0.8333, 0.0689], ["C", 0.1667, 1.0, 0.0689], ["C", 0.3333, 0.3333, 0.0689], ["C", 0.5, 0.6667, 0.0689], ["C", 0.5, 0.1667, 0.0689], ["C", 0.6667, 0.5, 0.0689], ["C", 0.8333, 0.8333, 0.0689], ["C", 0.6667, 1.0, 0.0689], ["C", 0.8333, 0.3333, 0.0689], ["C", 0.0, 0.6667, 0.0689], ["C", 0.0, 0.1667, 0.0689], ["Si", 0.1667, 0.5, 0.1104], ["Si", 0.3333, 0.8333, 0.1104], ["Si", 0.1667, 1.0, 0.1104], ["Si", 0.3333, 0.3333, 0.1104], ["Si", 0.5, 0.6667, 0.1104], ["Si", 0.5, 0.1667, 0.1104], ["Si", 0.6667, 0.5, 0.1104], ["Si", 0.8333, 0.8333, 0.1104], ["Si", 0.6667, 1.0, 0.1104], ["Si", 0.8333, 0.3333, 0.1104], ["Si", 0.0, 0.6667, 0.1104], ["Si", 0.0, 0.1667, 0.1104], ["C", 0.1667, 0.6667, 0.1243], ["C", 0.3333, 0.0, 0.1243], ["C", 0.1667, 0.1667, 0.1243], ["C", 0.3333, 0.5, 0.1243], ["C", 0.5, 0.8333, 0.1243], ["C", 0.5, 0.3333, 0.1243], ["C", 0.6667, 0.6667, 0.1243], ["C", 0.8333, 0.0, 0.1243], ["C", 0.6667, 0.1667, 0.1243], ["C", 0.8333, 0.5, 0.1243], ["C", 0.0, 0.8333, 0.1243], ["C", 0.0, 0.3333, 0.1243], ["Si", 0.1667, 0.6667, 0.1657], ["Si", 0.3333, 0.0, 0.1657], ["Si", 0.1667, 0.1667, 0.1657], ["Si", 0.3333, 0.5, 0.1657], ["Si", 0.5, 0.8333, 0.1657], ["Si", 0.5, 0.3333, 0.1657], ["Si", 0.6667, 0.6667, 0.1657], ["Si", 0.8333, 0.0, 0.1657], ["Si", 0.6667, 0.1667, 0.1657], ["Si", 0.8333, 0.5, 0.1657], ["Si", 0.0, 0.8333, 0.1657], ["Si", 0.0, 0.3333, 0.1657], ["C", 1.0, 0.5, 0.1794], ["C", 0.1667, 0.8333, 0.1794], ["C", 0.0, 0.0, 0.1794], ["C", 0.1667, 0.3333, 0.1794], ["C", 0.3333, 0.6667, 0.1794], ["C", 0.3333, 0.1667, 0.1794], ["C", 0.5, 0.5, 0.1794], ["C", 0.6667, 0.8333, 0.1794], ["C", 0.5, 1.0, 0.1794], ["C", 0.6667, 0.3333, 0.1794], ["C", 0.8333, 0.6667, 0.1794], ["C", 0.8333, 0.1667, 0.1794], ["Si", 1.0, 0.5, 0.2209], ["Si", 0.1667, 0.8333, 0.2209], ["Si", 0.0, 0.0, 0.2209], ["Si", 0.1667, 0.3333, 0.2209], ["Si", 0.3333, 0.6667, 0.2209], ["Si", 0.3333, 0.1667, 0.2209], ["Si", 0.5, 0.5, 0.2209], ["Si", 0.6667, 0.8333, 0.2209], ["Si", 0.5, 1.0, 0.2209], ["Si", 0.6667, 0.3333, 0.2209], ["Si", 0.8333, 0.6667, 0.2209], ["Si", 0.8333, 0.1667, 0.2209], ["C", 0.1667, 0.6667, 0.2347], ["C", 0.3333, 0.0, 0.2347], ["C", 0.1667, 0.1667, 0.2347], ["C", 0.3333, 0.5, 0.2347], ["C", 0.5, 0.8333, 0.2347], ["C", 0.5, 0.3333, 0.2347], ["C", 0.6667, 0.6667, 0.2347], ["C", 0.8333, 0.0, 0.2347], ["C", 0.6667, 0.1667, 0.2347], ["C", 0.8333, 0.5, 0.2347], ["C", 0.0, 0.8333, 0.2347], ["C", 0.0, 0.3333, 0.2347], ["H", 0.1667, 0.6667, 0.2582], ["H", 0.3333, 0.0, 0.2582], ["H", 0.1667, 0.1667, 0.2582], ["H", 0.3333, 0.5, 0.2582], ["H", 0.5, 0.8333, 0.2582], ["H", 0.5, 0.3333, 0.2582], ["H", 0.6667, 0.6667, 0.2582], ["H", 0.8333, 0.0, 0.2582], ["H", 0.6667, 0.1667, 0.2582], ["H", 0.8333, 0.5, 0.2582], ["H", 0.0, 0.8333, 0.2582], ["H", 0.0, 0.3333, 0.2582], ["O", 0.1973, 0.3554, 0.7757], ["N", 0.9742, 0.9741, 0.9618], ["N", 0.5383, 0.5275, 0.6399], ["N", 0.1113, 0.6693, 0.6948], ["Si", 0.2773, 0.727, 0.8226], ["O", 0.136, 0.5882, 0.8092], ["Si", 0.9226, 0.3499, 0.7237], ["Si", 0.6978, 0.5316, 0.6524], ["O", 0.0302, 0.163, 0.9125], ["O", 0.3527, 0.4882, 0.9179], ["O", 0.3392, 0.673, 0.9612], ["O", 0.8134, 0.1922, 0.6392], ["O", 0.9847, 0.7993, 0.9181], ["O", 0.5336, 0.1033, 0.8238], ["Si", 0.3883, 0.9791, 0.807], ["O", 0.1661, 0.5642, 0.9126], ["Si", 0.6215, 0.8027, 0.7079], ["Si", 0.8822, 0.7147, 0.8009], ["N", 0.3334, 0.9653, 0.6869], ["O", 0.8341, 0.6657, 0.6341], ["O", 0.4399, 0.1464, 0.8697], ["O", 0.6129, 0.285, 0.7773], ["O", 0.7113, 0.859, 0.7806], ["Si", 0.8285, 0.4967, 0.8786], ["Si", 0.9234, 0.1909, 0.8244], ["O", 0.2542, 0.656, 0.7461], ["O", 0.7049, 0.8085, 0.8719], ["Si", 0.4874, 0.8383, 0.9474], ["Si", 0.4549, 0.2568, 0.7879], ["Si", 0.5498, 0.2386, 0.8443], ["O", 0.03, 0.8427, 0.7863], ["N", 0.9369, 0.1417, 0.7881], ["N", 0.0306, 0.2717, 0.7284], ["Si", 0.1174, 0.6613, 0.733], ["O", 0.1954, 0.853, 0.6361], ["O", 0.6927, 0.3613, 0.9643], ["Si", 0.5093, 0.6698, 0.6504], ["N", 0.9926, 0.5263, 0.8642], ["O", 0.3628, 0.6585, 0.6359], ["Si", 0.8537, 0.7992, 0.6858], ["Si", 0.1571, 0.9631, 0.7649], ["O", 0.8685, 0.1567, 0.9617], ["N", 0.2655, 0.0302, 0.9144], ["O", 0.1729, 0.7871, 0.8854], ["N", 0.4529, 0.9699, 0.9605], ["O", 0.8173, 0.6423, 0.8735], ["N", 0.7834, 0.9007, 0.6912], ["O", 0.9756, 0.497, 0.9638], ["Si", 0.0723, 0.1306, 0.8791], ["O", 0.4835, 0.3123, 0.8221], ["O", 0.6256, 0.8466, 0.9655], ["N", 0.1498, 0.8417, 0.737], ["O", 0.7034, 0.3603, 0.8593], ["Si", 0.6436, 0.7003, 0.7662], ["N", 0.8919, 0.375, 0.6873], ["Si", 0.9895, 0.8236, 0.9524], ["O", 0.0158, 0.1938, 0.8527], ["Si", 0.1189, 0.8944, 0.8961], ["Si", 0.0642, 0.2069, 0.7613], ["N", 0.159, 0.8588, 0.964], ["O", 0.7413, 0.6378, 0.7795], ["O", 0.1671, 0.4574, 0.6825], ["Si", 0.1604, 0.6318, 0.8803], ["O", 0.0276, 0.8707, 0.6855], ["O", 0.6453, 0.0568, 0.7759], ["O", 0.9112, 0.3347, 0.8206], ["Si", 0.1748, 0.3397, 0.7039], ["O", 0.8465, 0.7948, 0.8271], ["O", 0.3483, 0.1553, 0.9658], ["N", 0.4589, 0.6275, 0.7688], ["O", 0.4366, 0.3667, 0.7672], ["N", 0.5131, 0.5152, 0.9636], ["N", 0.5185, 0.8713, 0.7256], ["N", 0.3138, 0.1435, 0.6392], ["O", 0.8306, 0.4771, 0.914], ["N", 0.3238, 0.068, 0.7848], ["O", 0.1898, 0.318, 0.6349], ["O", 0.893, 0.5778, 0.8129], ["Si", 0.3676, 0.1937, 0.8953], ["O", 0.7571, 0.6191, 0.6839], ["Si", 0.7504, 0.2584, 0.6646], ["O", 0.0322, 0.5241, 0.6387], ["O", 0.4815, 0.0125, 0.6351], ["Si", 0.6514, 0.8535, 0.9003], ["Si", 0.8334, 0.4986, 0.9491], ["O", 0.3216, 0.4235, 0.7233], ["Si", 0.1578, 0.8475, 0.6987], ["N", 0.8511, 0.6594, 0.9638], ["Si", 0.2481, 0.5221, 0.9375], ["Si", 0.755, 0.0163, 0.7915], ["Si", 0.852, 0.8005, 0.8622], ["Si", 0.0555, 0.5154, 0.6738], ["O", 0.264, 0.8708, 0.8304], ["N", 0.0185, 0.9475, 0.8735], ["N", 0.397, 0.8284, 0.793], ["Si", 0.3507, 0.4494, 0.7585], ["O", 0.2862, 0.6625, 0.8554], ["O", 0.2453, 0.2191, 0.8786], ["O", 0.4929, 0.1023, 0.7346], ["N", 0.4941, 0.3318, 0.9133], ["O", 0.1759, 0.2085, 0.6853], ["O", 0.1705, 0.3929, 0.9622], ["Si", 0.4943, 0.0088, 0.7066], ["Si", 0.6303, 0.1748, 0.7567], ["Si", 0.921, 0.0701, 0.9394], ["O", 0.5022, 0.6842, 0.6849], ["O", 0.6451, 0.8159, 0.6355], ["Si", 0.1749, 0.1737, 0.6509], ["O", 0.025, 0.0352, 0.6373], ["N", 0.6909, 0.365, 0.6438], ["Si", 0.3116, 0.0041, 0.9489], ["N", 0.4928, 0.8136, 0.9115], ["O", 0.6269, 0.1216, 0.6846], ["O", 0.7612, 0.0455, 0.827], ["O", 0.663, 0.711, 0.7313], ["O", 0.7877, 0.9563, 0.9191], ["Si", 0.4583, 0.4349, 0.9328], ["Si", 0.982, 0.5053, 0.8265], ["Si", 0.4155, 0.7612, 0.7588], ["O", 0.1142, 0.0844, 0.7536], ["O", 0.9815, 0.5046, 0.7416], ["O", 0.7709, 0.2458, 0.7375], ["Si", 0.336, 0.999, 0.6502]]}, "structure_after_r2scan": {"lattice_angstrom": [[9.228, 5.328, 0.0], [-9.228, 5.328, 0.0], [0.0, 0.0, 45.594]], "sites_fractional": [["Si", 0.0079, 0.5029, 0.603], ["Si", 0.1709, 0.8342, 0.6003], ["Si", 0.0035, 0.0042, 0.6014], ["Si", 0.1724, 0.3312, 0.5999], ["Si", 0.339, 0.6652, 0.6006], ["Si", 0.3332, 0.1633, 0.6008], ["Si", 0.5068, 0.5002, 0.6014], ["Si", 0.6662, 0.8316, 0.6004], ["Si", 0.4987, 0.0004, 0.5995], ["Si", 0.6716, 0.3351, 0.604], ["Si", 0.8368, 0.6678, 0.5988], ["Si", 0.8305, 0.1693, 0.6035], ["C", 0.1711, 0.6667, 0.588], ["C", 0.334, 0.0001, 0.5856], ["C", 0.1691, 0.1654, 0.5858], ["C", 0.3381, 0.499, 0.587], ["C", 0.5015, 0.8349, 0.5867], ["C", 0.5036, 0.3322, 0.5889], ["C", 0.6697, 0.6675, 0.5859], ["C", 0.834, 0.0024, 0.5894], ["C", 0.6675, 0.1687, 0.588], ["C", 0.8385, 0.4991, 0.588], ["C", 0.0034, 0.8361, 0.5878], ["C", 0.0024, 0.3332, 0.5892], ["Si", 0.1673, 0.6663, 0.5461], ["Si", 0.3331, 0.0001, 0.5451], ["Si", 0.1672, 0.166, 0.5453], ["Si", 0.3345, 0.4996, 0.5458], ["Si", 0.4999, 0.8335, 0.5456], ["Si", 0.5008, 0.333, 0.5465], ["Si", 0.6666, 0.6666, 0.5454], ["Si", 0.8333, 0.0007, 0.5466], ["Si", 0.6669, 0.1677, 0.5463], ["Si", 0.834, 0.4987, 0.5463], ["Si", 0.0007, 0.8343, 0.5459], ["Si", 0.9999, 0.333, 0.5467], ["C", 0.1667, 0.5, 0.5321], ["C", 0.3333, 0.8333, 0.5321], ["C", 0.1667, 1.0, 0.5321], ["C", 0.3333, 0.3333, 0.5321], ["C", 0.5, 0.6667, 0.5321], ["C", 0.5, 0.1667, 0.5321], ["C", 0.6667, 0.5, 0.5321], ["C", 0.8333, 0.8333, 0.5321], ["C", 0.6667, 1.0, 0.5321], ["C", 0.8333, 0.3333, 0.5321], ["C", 0.0, 0.6667, 0.5321], ["C", 0.0, 0.1667, 0.5321], ["Si", 0.1667, 0.5, 0.4906], ["Si", 0.3333, 0.8333, 0.4906], ["Si", 0.1667, 1.0, 0.4906], ["Si", 0.3333, 0.3333, 0.4906], ["Si", 0.5, 0.6667, 0.4906], ["Si", 0.5, 0.1667, 0.4906], ["Si", 0.6667, 0.5, 0.4906], ["Si", 0.8333, 0.8333, 0.4906], ["Si", 0.6667, 1.0, 0.4906], ["Si", 0.8333, 0.3333, 0.4906], ["Si", 0.0, 0.6667, 0.4906], ["Si", 0.0, 0.1667, 0.4906], ["C", 0.1667, 0.6667, 0.4768], ["C", 0.3333, 0.0, 0.4768], ["C", 0.1667, 0.1667, 0.4768], ["C", 0.3333, 0.5, 0.4768], ["C", 0.5, 0.8333, 0.4768], ["C", 0.5, 0.3333, 0.4768], ["C", 0.6667, 0.6667, 0.4768], ["C", 0.8333, 0.0, 0.4768], ["C", 0.6667, 0.1667, 0.4768], ["C", 0.8333, 0.5, 0.4768], ["C", 0.0, 0.8333, 0.4768], ["C", 0.0, 0.3333, 0.4768], ["Si", 0.1667, 0.6667, 0.4354], ["Si", 0.3333, 0.0, 0.4354], ["Si", 0.1667, 0.1667, 0.4354], ["Si", 0.3333, 0.5, 0.4354], ["Si", 0.5, 0.8333, 0.4354], ["Si", 0.5, 0.3333, 0.4354], ["Si", 0.6667, 0.6667, 0.4354], ["Si", 0.8333, 0.0, 0.4354], ["Si", 0.6667, 0.1667, 0.4354], ["Si", 0.8333, 0.5, 0.4354], ["Si", 0.0, 0.8333, 0.4354], ["Si", 0.0, 0.3333, 0.4354], ["C", 1.0, 0.5, 0.4217], ["C", 0.1667, 0.8333, 0.4217], ["C", 0.0, 0.0, 0.4217], ["C", 0.1667, 0.3333, 0.4217], ["C", 0.3333, 0.6667, 0.4217], ["C", 0.3333, 0.1667, 0.4217], ["C", 0.5, 0.5, 0.4217], ["C", 0.6667, 0.8333, 0.4217], ["C", 0.5, 1.0, 0.4217], ["C", 0.6667, 0.3333, 0.4217], ["C", 0.8333, 0.6667, 0.4217], ["C", 0.8333, 0.1667, 0.4217], ["Si", 1.0, 0.5, 0.3802], ["Si", 0.1667, 0.8333, 0.3802], ["Si", 0.0, 0.0, 0.3802], ["Si", 0.1667, 0.3333, 0.3802], ["Si", 0.3333, 0.6667, 0.3802], ["Si", 0.3333, 0.1667, 0.3802], ["Si", 0.5, 0.5, 0.3802], ["Si", 0.6667, 0.8333, 0.3802], ["Si", 0.5, 1.0, 0.3802], ["Si", 0.6667, 0.3333, 0.3802], ["Si", 0.8333, 0.6667, 0.3802], ["Si", 0.8333, 0.1667, 0.3802], ["C", 0.1667, 0.6667, 0.3663], ["C", 0.3333, 0.0, 0.3663], ["C", 0.1667, 0.1667, 0.3663], ["C", 0.3333, 0.5, 0.3663], ["C", 0.5, 0.8333, 0.3663], ["C", 0.5, 0.3333, 0.3663], ["C", 0.6667, 0.6667, 0.3663], ["C", 0.8333, 0.0, 0.3663], ["C", 0.6667, 0.1667, 0.3663], ["C", 0.8333, 0.5, 0.3663], ["C", 0.0, 0.8333, 0.3663], ["C", 0.0, 0.3333, 0.3663], ["H", 0.1667, 0.6667, 0.3429], ["H", 0.3333, 0.0, 0.3429], ["H", 0.1667, 0.1667, 0.3429], ["H", 0.3333, 0.5, 0.3429], ["H", 0.5, 0.8333, 0.3429], ["H", 0.5, 0.3333, 0.3429], ["H", 0.6667, 0.6667, 0.3429], ["H", 0.8333, 0.0, 0.3429], ["H", 0.6667, 0.1667, 0.3429], ["H", 0.8333, 0.5, 0.3429], ["H", 0.0, 0.8333, 0.3429], ["H", 0.0, 0.3333, 0.3429], ["Si", 0.9924, 0.4969, 0.0001], ["Si", 0.1633, 0.8345, 0.0014], ["Si", 0.9927, 0.9956, 0.9995], ["Si", 0.1666, 0.3432, 0.9982], ["Si", 0.3299, 0.6634, 0.001], ["Si", 0.3341, 0.1664, 0.0009], ["Si", 0.5014, 0.4996, 0.999], ["Si", 0.658, 0.8318, 0.0006], ["Si", 0.4903, 0.9954, 0.999], ["Si", 0.6659, 0.3336, 0.9999], ["Si", 0.8284, 0.6608, 0.0013], ["Si", 0.8373, 0.1632, 0.9976], ["C", 0.163, 0.6641, 0.0127], ["C", 0.3307, 0.9993, 0.0152], ["C", 0.1636, 0.1695, 0.0109], ["C", 0.333, 0.5003, 0.0137], ["C", 0.4926, 0.8314, 0.0144], ["C", 0.4994, 0.3322, 0.0141], ["C", 0.6648, 0.6683, 0.0136], ["C", 0.8286, 0.9975, 0.0136], ["C", 0.6656, 0.1627, 0.0106], ["C", 0.8297, 0.4969, 0.0155], ["C", 0.9956, 0.8318, 0.0146], ["C", 0.9972, 0.3323, 0.0129], ["Si", 0.166, 0.6659, 0.055], ["Si", 0.3334, 0.9998, 0.0557], ["Si", 0.166, 0.1676, 0.0542], ["Si", 0.3333, 0.4998, 0.0551], ["Si", 0.4982, 0.8328, 0.0555], ["Si", 0.5003, 0.3332, 0.0551], ["Si", 0.6665, 0.6671, 0.055], ["Si", 0.8324, 0.9994, 0.055], ["Si", 0.6666, 0.1656, 0.0541], ["Si", 0.8325, 0.4992, 0.0558], ["Si", 0.9988, 0.8332, 0.0555], ["Si", 0.9991, 0.3327, 0.0547], ["C", 0.1667, 0.5, 0.0689], ["C", 0.3333, 0.8333, 0.0689], ["C", 0.1667, 1.0, 0.0689], ["C", 0.3333, 0.3333, 0.0689], ["C", 0.5, 0.6667, 0.0689], ["C", 0.5, 0.1667, 0.0689], ["C", 0.6667, 0.5, 0.0689], ["C", 0.8333, 0.8333, 0.0689], ["C", 0.6667, 1.0, 0.0689], ["C", 0.8333, 0.3333, 0.0689], ["C", 0.0, 0.6667, 0.0689], ["C", 0.0, 0.1667, 0.0689], ["Si", 0.1667, 0.5, 0.1104], ["Si", 0.3333, 0.8333, 0.1104], ["Si", 0.1667, 1.0, 0.1104], ["Si", 0.3333, 0.3333, 0.1104], ["Si", 0.5, 0.6667, 0.1104], ["Si", 0.5, 0.1667, 0.1104], ["Si", 0.6667, 0.5, 0.1104], ["Si", 0.8333, 0.8333, 0.1104], ["Si", 0.6667, 1.0, 0.1104], ["Si", 0.8333, 0.3333, 0.1104], ["Si", 0.0, 0.6667, 0.1104], ["Si", 0.0, 0.1667, 0.1104], ["C", 0.1667, 0.6667, 0.1243], ["C", 0.3333, 0.0, 0.1243], ["C", 0.1667, 0.1667, 0.1243], ["C", 0.3333, 0.5, 0.1243], ["C", 0.5, 0.8333, 0.1243], ["C", 0.5, 0.3333, 0.1243], ["C", 0.6667, 0.6667, 0.1243], ["C", 0.8333, 0.0, 0.1243], ["C", 0.6667, 0.1667, 0.1243], ["C", 0.8333, 0.5, 0.1243], ["C", 0.0, 0.8333, 0.1243], ["C", 0.0, 0.3333, 0.1243], ["Si", 0.1667, 0.6667, 0.1657], ["Si", 0.3333, 0.0, 0.1657], ["Si", 0.1667, 0.1667, 0.1657], ["Si", 0.3333, 0.5, 0.1657], ["Si", 0.5, 0.8333, 0.1657], ["Si", 0.5, 0.3333, 0.1657], ["Si", 0.6667, 0.6667, 0.1657], ["Si", 0.8333, 0.0, 0.1657], ["Si", 0.6667, 0.1667, 0.1657], ["Si", 0.8333, 0.5, 0.1657], ["Si", 0.0, 0.8333, 0.1657], ["Si", 0.0, 0.3333, 0.1657], ["C", 1.0, 0.5, 0.1794], ["C", 0.1667, 0.8333, 0.1794], ["C", 0.0, 0.0, 0.1794], ["C", 0.1667, 0.3333, 0.1794], ["C", 0.3333, 0.6667, 0.1794], ["C", 0.3333, 0.1667, 0.1794], ["C", 0.5, 0.5, 0.1794], ["C", 0.6667, 0.8333, 0.1794], ["C", 0.5, 1.0, 0.1794], ["C", 0.6667, 0.3333, 0.1794], ["C", 0.8333, 0.6667, 0.1794], ["C", 0.8333, 0.1667, 0.1794], ["Si", 1.0, 0.5, 0.2209], ["Si", 0.1667, 0.8333, 0.2209], ["Si", 0.0, 0.0, 0.2209], ["Si", 0.1667, 0.3333, 0.2209], ["Si", 0.3333, 0.6667, 0.2209], ["Si", 0.3333, 0.1667, 0.2209], ["Si", 0.5, 0.5, 0.2209], ["Si", 0.6667, 0.8333, 0.2209], ["Si", 0.5, 1.0, 0.2209], ["Si", 0.6667, 0.3333, 0.2209], ["Si", 0.8333, 0.6667, 0.2209], ["Si", 0.8333, 0.1667, 0.2209], ["C", 0.1667, 0.6667, 0.2347], ["C", 0.3333, 0.0, 0.2347], ["C", 0.1667, 0.1667, 0.2347], ["C", 0.3333, 0.5, 0.2347], ["C", 0.5, 0.8333, 0.2347], ["C", 0.5, 0.3333, 0.2347], ["C", 0.6667, 0.6667, 0.2347], ["C", 0.8333, 0.0, 0.2347], ["C", 0.6667, 0.1667, 0.2347], ["C", 0.8333, 0.5, 0.2347], ["C", 0.0, 0.8333, 0.2347], ["C", 0.0, 0.3333, 0.2347], ["H", 0.1667, 0.6667, 0.2582], ["H", 0.3333, 0.0, 0.2582], ["H", 0.1667, 0.1667, 0.2582], ["H", 0.3333, 0.5, 0.2582], ["H", 0.5, 0.8333, 0.2582], ["H", 0.5, 0.3333, 0.2582], ["H", 0.6667, 0.6667, 0.2582], ["H", 0.8333, 0.0, 0.2582], ["H", 0.6667, 0.1667, 0.2582], ["H", 0.8333, 0.5, 0.2582], ["H", 0.0, 0.8333, 0.2582], ["H", 0.0, 0.3333, 0.2582], ["O", 0.1868, 0.3371, 0.7762], ["N", 0.968, 0.9659, 0.9614], ["N", 0.5355, 0.5213, 0.6399], ["N", 0.1078, 0.6562, 0.695], ["Si", 0.2703, 0.7102, 0.8228], ["O", 0.1299, 0.5699, 0.8096], ["Si", 0.9156, 0.3342, 0.7238], ["Si", 0.6934, 0.5227, 0.6527], ["O", 0.034, 0.1548, 0.9126], ["O", 0.3478, 0.4775, 0.9181], ["O", 0.3381, 0.6662, 0.9613], ["O", 0.8084, 0.183, 0.639], ["O", 0.9837, 0.789, 0.9181], ["O", 0.5262, 0.0852, 0.8244], ["Si", 0.3809, 0.9612, 0.8076], ["O", 0.1626, 0.5545, 0.9131], ["Si", 0.6161, 0.788, 0.7087], ["Si", 0.8751, 0.6965, 0.8014], ["N", 0.3292, 0.9528, 0.6868], ["O", 0.8289, 0.6567, 0.6344], ["O", 0.4402, 0.1319, 0.8709], ["O", 0.6052, 0.2676, 0.7777], ["O", 0.6979, 0.8387, 0.7816], ["Si", 0.8253, 0.4828, 0.8788], ["Si", 0.9156, 0.1727, 0.8246], ["O", 0.2465, 0.6419, 0.7471], ["O", 0.7058, 0.7956, 0.8734], ["Si", 0.4866, 0.8326, 0.9474], ["Si", 0.4473, 0.2383, 0.7886], ["Si", 0.5457, 0.2222, 0.8448], ["O", 0.0226, 0.8218, 0.7862], ["N", 0.9284, 0.1211, 0.7886], ["N", 0.0219, 0.2539, 0.7286], ["Si", 0.1114, 0.6471, 0.7331], ["O", 0.1925, 0.8472, 0.636], ["O", 0.6918, 0.3564, 0.9644], ["Si", 0.5065, 0.6628, 0.6505], ["N", 0.9889, 0.5108, 0.8645], ["O", 0.3608, 0.6537, 0.6361], ["Si", 0.8498, 0.7876, 0.6865], ["Si", 0.1497, 0.9456, 0.7653], ["O", 0.8719, 0.1549, 0.9619], ["N", 0.2619, 0.022, 0.9146], ["O", 0.1701, 0.7744, 0.886], ["N", 0.4499, 0.9626, 0.9607], ["O", 0.8168, 0.6292, 0.8734], ["N", 0.7791, 0.8878, 0.6926], ["O", 0.9744, 0.4916, 0.964], ["Si", 0.071, 0.1186, 0.879], ["O", 0.4772, 0.294, 0.8228], ["O", 0.6248, 0.8411, 0.9654], ["N", 0.1432, 0.8271, 0.7369], ["O", 0.6999, 0.3458, 0.8596], ["Si", 0.6342, 0.681, 0.7669], ["N", 0.8858, 0.3616, 0.6874], ["Si", 0.9874, 0.8178, 0.9522], ["O", 0.0086, 0.1787, 0.8531], ["Si", 0.1178, 0.884, 0.8961], ["Si", 0.055, 0.1883, 0.7616], ["N", 0.1567, 0.856, 0.9643], ["O", 0.7325, 0.6196, 0.7803], ["O", 0.1593, 0.4427, 0.6834], ["Si", 0.1566, 0.6189, 0.8805], ["O", 0.023, 0.8562, 0.6851], ["O", 0.6381, 0.0402, 0.7764], ["O", 0.9039, 0.3167, 0.8209], ["Si", 0.167, 0.324, 0.7045], ["O", 0.8431, 0.78, 0.8274], ["O", 0.3481, 0.1502, 0.9657], ["N", 0.4496, 0.6086, 0.7692], ["O", 0.4263, 0.3478, 0.7684], ["N", 0.5109, 0.5052, 0.9634], ["N", 0.5124, 0.856, 0.726], ["N", 0.3104, 0.1367, 0.6393], ["O", 0.8282, 0.4672, 0.9144], ["N", 0.3163, 0.0495, 0.7853], ["O", 0.1894, 0.313, 0.635], ["O", 0.8863, 0.5598, 0.8134], ["Si", 0.3658, 0.1845, 0.8952], ["O", 0.7539, 0.6073, 0.6843], ["Si", 0.7444, 0.247, 0.6646], ["O", 0.0295, 0.5151, 0.639], ["O", 0.4781, 0.007, 0.635], ["Si", 0.6491, 0.8474, 0.9003], ["Si", 0.8327, 0.4932, 0.9493], ["O", 0.313, 0.4047, 0.7241], ["Si", 0.1534, 0.8339, 0.6987], ["N", 0.8503, 0.6539, 0.9638], ["Si", 0.2461, 0.5147, 0.9378], ["Si", 0.7461, 0.9974, 0.7921], ["Si", 0.8502, 0.7872, 0.8625], ["Si", 0.0496, 0.502, 0.674], ["O", 0.2543, 0.8528, 0.8306], ["N", 0.0168, 0.9356, 0.8735], ["N", 0.3909, 0.8109, 0.7939], ["Si", 0.3409, 0.4305, 0.7593], ["O", 0.2817, 0.6481, 0.8557], ["O", 0.2443, 0.2068, 0.8772], ["O", 0.487, 0.0865, 0.7349], ["N", 0.4915, 0.3253, 0.9127], ["O", 0.1704, 0.196, 0.6853], ["O", 0.1697, 0.3869, 0.9626], ["Si", 0.4894, 0.9946, 0.7068], ["Si", 0.624, 0.158, 0.7571], ["Si", 0.9193, 0.0657, 0.9391], ["O", 0.4983, 0.6728, 0.685], ["O", 0.6417, 0.8096, 0.6358], ["Si", 0.1723, 0.1672, 0.6508], ["O", 0.0218, 0.0305, 0.6372], ["N", 0.687, 0.3564, 0.6439], ["Si", 0.3101, 0.9982, 0.949], ["N", 0.4903, 0.8036, 0.9118], ["O", 0.6219, 0.1099, 0.6847], ["O", 0.7534, 0.0275, 0.8276], ["O", 0.6552, 0.6942, 0.7321], ["O", 0.7838, 0.963, 0.9181], ["Si", 0.4548, 0.4262, 0.9326], ["Si", 0.976, 0.4875, 0.8268], ["Si", 0.409, 0.7449, 0.7594], ["O", 0.1066, 0.067, 0.7542], ["O", 0.9754, 0.4896, 0.7414], ["O", 0.765, 0.2302, 0.7381], ["Si", 0.3324, 0.9922, 0.6504]]}, "definitions": "The barrier for holes is the channel's valence edge less the insulator's, and that for electrons is the insulator's conduction edge less the channel's. By our own rule, the glass's valence edge passes over one filled level for every 20 anions, which in oxides usually puts it 0.2 to 0.7 eV under the highest, and with nitrogen can put it further. Its conduction edge passes over up to as many empty levels that are spread over fewer than ten atoms.", "run_times": ["r²SCAN and HSE06 on the channel's crystal (8 atoms): 8 s on 16 vCPUs (Intel Xeon).", "melt, quench and vibrations of the glass with PET-MAD, 6 runs (118 atoms): 2,823 to 2,901 s each on 4 vCPUs (AMD EPYC).", "r²SCAN relaxation of the glass in the DFT code, 6 runs (118 atoms): 81 to 374 s each on 16 vCPUs (AMD EPYC, Intel Xeon).", "levels of the glass in the DFT code, once with HSE06 and twice with dielectric-dependent PBE0, 6 runs (118 atoms): 159 to 203 s each on 16 vCPUs (AMD EPYC).", "melt and quench of the insulator on the channel with PET-MAD, 10 runs (291 atoms): 828 to 2,012 s each on 16 vCPUs (AMD EPYC, Intel Xeon).", "r²SCAN relaxation of the stack in the DFT code, 10 runs (387 atoms): 128 to 334 s each on 16 vCPUs (AMD EPYC, Intel Xeon)."]}